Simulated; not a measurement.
{"formula": "Tl2Cu3FeTe4", "space_group": "C222", "property": "band gap", "method": {"name": "HSE06, without phonons or spin–orbit coupling", "program": "dft", "known_error": "In our tests on 44 magnetic insulators of 3d metals, HSE06 missed the measured gap, mostly an edge of absorption, by 0.7 eV on average, and was usually too wide."}, "notes": ["Whether the gap is direct is judged in the zone of the magnetic cell, which is twice as large as the crystal's primitive cell and folds its bands.", "Spin–orbit coupling, which is left out, may narrow or close this gap.", "In our tests on 202 insulators with thallium, it took 0.15 eV off the gap in the median, and up to 1.0.", "HSE06 can open a false gap in a magnetic chalcogenide, pnictide or intermetallic compound of V, Cr, Fe, Co or Ni that is really a metal, or make a real gap far too wide: in one of our tests three times the measured one.", "HSE06 with spin–orbit coupling isn't set up here for magnets.", "The remaining notes are on the crystal's structure and ground state.", "r²SCAN+rVV10 can choose the wrong magnetic order, or give one to a crystal that really has none.", "r²SCAN puts the magnetic metals Cr, Fe and Co too low in energy beside many of their compounds, so this crystal's energy above the hull may be too high."], "caution": "The crystal's structure or ground state is in some doubt; see the notes after the results.", "values": {"band_gap_eV": 0.59, "gap_type": "indirect", "least_direct_gap_eV": 0.81, "band_gap_with_spin_orbit_eV": null}, "structure": {"cell": {"a": 5.769, "b": 14.862, "c": 5.813}, "sites": [["Tl", "4k", 0.25, 0.25, 0.2536], ["Cu", "2a", 0, 0, 0], ["Cu", "2b", 0, 0.5, 0], ["Cu", "2c", 0.5, 0, 0.5], ["Fe", "2d", 0, 0, 0.5], ["Te", "8l", 0.2477, 0.1099, 0.7485]], "relaxed_in": "r²SCAN+rVV10", "starting_structure": "a calculated one from the Materials Project"}, "ground_state": {"method": "r²SCAN+rVV10", "program": "dft", "energy_above_hull_meV_per_atom": 2, "band_gap_eV": 0.1, "band_gap_with_spin_orbit_eV": 0.0, "magnetic_order": "antiferromagnetic"}, "notes_on_the_results": {"notes": ["The remaining notes are on the crystal's structure and ground state.", "Learned potentials relaxed some other structures of this formula and put them higher, and DFT didn't calculate them, so one may still be lower.", "Calculated moments can open a gap as narrow as this crystal's in one that is really a metal, as r²SCAN's do in TaSe₂, though a real gap may also be wider."]}, "run_times": {"this_property": ["HSE06 single point with band energies, 3 runs (20 atoms, 24 k-points, spin-polarised): from 3.1 min (bands at 3 k-points) to 4.4 min (bands at 5 k-points) on 32 vCPUs (Intel Xeon), summing to 12 min.", "PBEsol+U single point, 2 runs (20 atoms, 9 k-points, spin-polarised): 19 to 38 s each on 4 vCPUs (Intel Xeon).", "PBEsol+U search for the lowest filling of the orbitals (20 atoms, 9 k-points, spin-polarised, light settings): 8.0 min on 4 vCPUs (Intel Xeon).", "Together these used 6.8 vCPU-hours."]}}